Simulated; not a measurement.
{"formula": "RhCu2Zn", "space_group": "I-4m2", "property": "relaxed structure and formation energy", "method": {"name": "r²SCAN", "program": "dft", "known_error": "On alloys and other crystals with few anions or none in our tests, it missed measured formation enthalpies by 0.05 eV per atom and volumes by 1.5% on average. Its competing phases and elements may have used any of our builds. Put on one zero, their energies agreed within 0.13 meV per atom in nine of ten, but about one magnetic run in fifty ended in another state."}, "notes": ["A learned potential took the relaxation's first steps, and DFT finished it. No distortion of lower symmetry was looked for, except any that an order of spins or orbitals brings, so the crystal may be unstable against one.", "The hull is built from a list of measured and predicted phases of these elements, in the same method. Most of those were relaxed by a learned potential and then loosely by DFT, which in a few left the potential's cell as it was.", "In our tests the cohesive energies of 22 transition metals missed by 0.4 eV per atom on average, and a compound carries its elements' errors in proportion.", "The states at the Fermi level are averaged over about 0.1 eV.", "A label such as Cu1 counts that element's sites, in the structure's order.", "The formation energy is relative to fcc Rh, fcc Cu and hcp Zn."], "structure": {"cell": {"a": 3.854, "c": 6.742}, "sites": [["Rh", "2a", 0, 0, 0], ["Cu", "2b", 0, 0, 0.5], ["Cu", "2c", 0, 0.5, 0.25], ["Zn", "2d", 0, 0.5, 0.75]], "relaxed_in": "r²SCAN", "before_relaxation": {"source": "a calculated one from the Alexandria database", "space_group": "I-4m2", "cell": {"a": 3.893, "c": 6.891}, "sites": [["Rh", "2a", 0, 0, 0], ["Cu", "2b", 0, 0, 0.5], ["Cu", "2c", 0, 0.5, 0.25], ["Zn", "2d", 0, 0.5, 0.75]]}}, "values": {"formation_energy_eV_per_atom": -0.165, "energy_above_hull_meV_per_atom": 53, "cohesive_energy_eV_per_atom": 3.84, "band_gap_eV": 0.0, "states_at_fermi_level_per_eV_per_atom": 0.35, "unenhanced_sommerfeld_coefficient_mJ_per_K2_per_mol_of_atoms": 0.83, "density_g_per_cm3": 9.8, "volume_Å3_per_atom": 12.52, "magnetic_order": "none", "dimensions_of_bonding": 3, "is_polar": false, "nearest_neighbours_Å": {"Cu–Cu": 2.56, "Rh–Cu": 2.56, "Rh–Zn": 2.56}, "neighbours": {"Rh": "8 Cu (4 at 2.56 and 4 at 2.73 Å) and 4 Zn at 2.56 Å [cuboctahedron]", "Cu1": "4 Cu at 2.56 Å, 4 Zn at 2.56 Å and 4 Rh at 2.73 Å [cuboctahedron]", "Cu2": "4 Rh at 2.56 Å, 4 Cu at 2.56 Å and 4 Zn at 2.73 Å [cuboctahedron]", "Zn": "4 Rh at 2.56 Å and 8 Cu (4 at 2.56 and 4 at 2.73 Å) [cuboctahedron]"}, "shortest_distances_of_other_pairs_Å": {"Rh–Rh": 3.85, "Zn–Zn": 3.85}, "lowest_mixture_of_other_formulas": [{"formula": "RhZn", "space_group": "Pm-3m", "share_of_atoms": 0.5, "formation_energy_eV_per_atom": -0.436, "structure_is_from": "the Materials Project"}, {"formula": "Cu", "share_of_atoms": 0.5}], "energy_above_that_mixture_meV_per_atom": 53}, "notes_on_the_results": {"notes": ["Another structure of this formula, one from Alexandria in space group P4/mmm, lies 33 meV per atom below the crystal. That structure has a formation energy of −0.198 eV per atom and 12.5 Å³ per atom, and is listed with 4 atoms in its primitive cell. On its own mesh of k-points, that structure's gap is zero in r²SCAN.", "No lower state came from starting with parallel or opposed spins. The first, coarse run had moments, which died in the relaxation."]}, "run_times": {"relaxation_and_ground_state": ["The learned potential PET-MAD, first guess at the structure, which DFT may not use (4 atoms): 14 s on 4 vCPUs (AMD EPYC).", "r²SCAN single point, 10 runs: from 5 s (4 atoms, 864 k-points, light settings) to 16 s (8 atoms, 432 k-points, spin-polarised, light settings) on 4 vCPUs, summing to 91 s.", "r²SCAN single point (8 atoms, 500 k-points, spin-polarised, light settings): 21 s on 16 vCPUs (Intel Xeon).", "r²SCAN relaxation, 2 runs (4 atoms, 800 k-points, spin-polarised, 7 steps): 34 s each on 4 vCPUs (Intel Xeon).", "r²SCAN relaxation (4 atoms, 4,500 k-points, 6 steps): 17 s on 16 vCPUs (Intel Xeon).", "r²SCAN single point with band energies (4 atoms, 800 k-points, bands at 349 k-points): 25 s on 4 vCPUs (Intel Xeon).", "Together these used 23 vCPU-minutes."]}}